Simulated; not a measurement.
{"formula": "Ba2UCu2As4", "space_group": "C2/m", "property": "plasma frequency and Fermi velocity", "method": {"name": "r²SCAN+rVV10", "program": "The DFT code and BoltzTraP2 26.3.1", "known_error": "In our tests on 28 metals, its plasma frequencies missed the measured ones by 13% in the median and were mostly too high, most of all in the magnets Fe and FeSn, at 1.7 and 2.6 times the measured."}, "notes": ["BoltzTraP2 interpolated the bands from 1913 irreducible k-points. The sums over the Fermi surface are at 300 K, without spin–orbit coupling. The plasma frequency is Drude's, unscreened. All electrons are taken to have one mean free path λ, which isn't calculated. Correlations that make electrons heavier are left out.", "In reality an actinide's 5f bands are much changed by spin–orbit coupling and by correlation, which are left out, so these figures are only a rough guide wherever those bands reach the Fermi level.", "These are the figures of the magnetic order that is given, and can change much with that order.", "The remaining notes are on the crystal's structure and ground state.", "A partly filled 5f shell has several states in r²SCAN, and a calculation can end in one that is up to 0.1 eV per atom above the lowest, with another gap and another ranking of the magnetic orders. In our tests, r²SCAN's volumes for metals with moments on uranium ran from 4% too small to 7% too large.", "DFT can miss strong correlation in the 5f bands of uranium, so the real states at the Fermi level may be quite different.", "r²SCAN+rVV10 can give a metal moments that are too large, or that the real one lacks, and can choose the wrong order."], "caution": "The crystal's structure or ground state is in some doubt; see the notes after the results.", "values": {"plasma_frequency_eV": 1.38, "rms_fermi_velocity_1e5_m_per_s": 1.69, "resistivity_times_mean_free_path_1e-16_ohm_m2": 48.7, "lowest_plasma_frequency_eV": 0.71, "highest_plasma_frequency_eV": 2.01, "resistivity_times_mean_free_path_along_best_axis_1e-16_ohm_m2": 26.7, "resistivity_times_mean_free_path_along_worst_axis_1e-16_ohm_m2": 133}, "structure": {"cell": {"a": 15.205, "b": 4.13, "c": 7.537, "beta": 109.76}, "sites": [["Ba", "4i", 0.1372, 0, 0.5797], ["U", "2a", 0, 0, 0], ["Cu", "4i", 0.3203, 0, 0.0178], ["As", "4i", 0.1988, 0, 0.1694], ["As", "4i", 0.4832, 0, 0.2425]], "relaxed_in": "r²SCAN+rVV10", "starting_structure": "a calculated one from the Alexandria database"}, "ground_state": {"method": "r²SCAN+rVV10", "program": "dft", "energy_above_hull_meV_per_atom": 2, "magnetic_order": "antiferromagnetic"}, "notes_on_the_results": {"notes": ["The plasma frequency is 2.01 eV along b, 1.09 at 15° from a and 0.71 at 15° from the normal to the ab plane, with a root mean square of 1.38. On their own k-mesh, these sums have 0.63 states per eV and atom at the Fermi level.", "The resistivity times λ is 26.7 × 10⁻¹⁶ Ω m² along b, 60.1 at 17° from a and 133 at 17° from the normal to the ab plane, with a harmonic mean of 48.7.", "The remaining notes are on the crystal's structure and ground state.", "The ground state's moments on uranium are the spins alone, without the orbital moments that spin–orbit coupling brings. The real moments on uranium, and their order, may be quite different, and in many such metals they vanish."]}, "run_times": {"this_property": ["r²SCAN+rVV10 single point with band energies, 12 runs (18 atoms, 216 k-points, spin-polarised): from 57 s (bands at 91 k-points) to 1.9 min (bands at 383 k-points) on 16 vCPUs (AMD EPYC), summing to 19 min.", "BoltzTraP2, band interpolation and Boltzmann transport, 4 runs (18 atoms): from 3 s (12 bands, 91 irreducible k-points) to 15 s (14 bands, 1,913 irreducible k-points) on 4 vCPUs (Intel Xeon), summing to 26 s.", "Together these used 5.2 vCPU-hours."]}}